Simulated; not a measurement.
{"formula": "Mg2TaN3", "space_group": "Cmc2_1", "property": "Seebeck coefficient against doping and temperature", "of": {"carriers": "electrons"}, "method": {"name": "Boltzmann equation at a constant relaxation time, on r²SCAN's bands with spin–orbit coupling", "program": "The DFT code and BoltzTraP2 26.3.1", "known_error": "In our only tests with gaps over 1 eV in r²SCAN, on three oxides and TiCoSb, whose gaps reach 2.2 eV, it fell short of all 14 measured coefficients, typically by a third."}, "notes": ["BoltzTraP2 interpolated the bands from 294 k-points that symmetry leaves distinct, and misses further points near the edges by about 2 meV.", "Each mass is that of one parabolic band with as many electrons and the same conductivity or Seebeck coefficient.", "While one sign of carrier conducts, the coefficient depends on how the relaxation time changes with energy, and not on its length. The second set of values has scattering in proportion to the density of states, which in doped crystals missed measurements by more, nearly always falling short, and sometimes had the wrong sign.", "Doping only moves the Fermi level in the static crystal's bands, which is crude at 10²¹ per cm³. Phonon drag and polarons are left out, and whether the crystal can be so doped or so heated isn't calculated.", "The remaining notes are on the crystal's structure and ground state.", "The gap in r²SCAN is typically 20 to 30% too narrow, by our tests."], "caution": "Some of these results are doubtful; see the notes after them.", "values": {"net_doping_per_cm3": [1e+18, 1e+19, 1e+20, 1e+21], "seebeck_coefficient_microvolt_per_K": {"300 K": [-530, -334, -158, -65], "600 K": [-646, -448, -259, -111], "900 K": [-710, -512, -317, -142]}, "seebeck_coefficient_with_scattering_by_density_of_states_microvolt_per_K": {"300 K": [-464, -269, -97, -12], "600 K": [-562, -365, -177, -62], "900 K": [-633, -435, -244, -105]}, "seebeck_coefficient_by_axis_microvolt_per_K": {"a": {"300 K": [-509, -313, -131, 10], "600 K": [-586, -388, -194, -12], "900 K": [-629, -431, -234, -42]}, "b": {"300 K": [-520, -324, -145, -24], "600 K": [-609, -411, -218, -44], "900 K": [-652, -454, -258, -67]}, "c": {"300 K": [-536, -340, -165, -74], "600 K": [-659, -461, -272, -122], "900 K": [-723, -525, -330, -152]}}, "conductivity_over_relaxation_time_1e18_per_ohm_m_s": {"300 K": [0.028, 0.28, 2.7, 20], "600 K": [0.024, 0.24, 2.3, 19], "900 K": [0.021, 0.21, 2.0, 17]}, "conductivity_over_relaxation_time_by_axis_1e18_per_ohm_m_s": {"a": {"300 K": [0.0096, 0.094, 0.82, 2.5], "600 K": [0.006, 0.059, 0.53, 2.0], "900 K": [0.0037, 0.037, 0.34, 1.6]}, "b": {"300 K": [0.014, 0.14, 1.2, 6.2], "600 K": [0.0098, 0.097, 0.9, 4.8], "900 K": [0.0067, 0.067, 0.63, 3.8]}, "c": {"300 K": [0.061, 0.61, 5.9, 51], "600 K": [0.056, 0.56, 5.5, 49], "900 K": [0.051, 0.51, 5.1, 47]}}, "fermi_level_above_the_conduction_band_bottom_eV": {"300 K": [-0.09, -0.03, 0.05, 0.2], "600 K": [-0.25, -0.13, 0.0, 0.18], "900 K": [-0.44, -0.26, -0.08, 0.15]}, "conductivity_mass_in_electron_masses": {"300 K": [1.0, 1.0, 1.1, 1.4], "600 K": [1.2, 1.2, 1.2, 1.5], "900 K": [1.4, 1.4, 1.4, 1.6]}, "seebeck_mass_in_electron_masses": {"300 K": [1.3, 1.3, 1.4, 2.2], "600 K": [1.6, 1.6, 1.7, 2.0], "900 K": [1.8, 1.8, 1.8, 1.9]}, "highest_power_factor_over_relaxation_time_1e10_W_per_m_K2_s": {"300 K": 8.5, "600 K": 24, "900 K": 36}, "doping_at_that_power_factor_per_cm3": {"300 K": 9e+20, "600 K": 7e+20, "900 K": 8e+20}, "seebeck_coefficient_at_that_power_factor_microvolt_per_K": {"300 K": -67, "600 K": -130, "900 K": -158}, "with_a_coefficient_of_at_least_100_microvolt_per_K": {"highest_power_factor_over_relaxation_time_1e10_W_per_m_K2_s": {"300 K": 7.4}, "doping_at_that_power_factor_per_cm3": {"300 K": 3e+20}, "seebeck_coefficient_at_that_power_factor_microvolt_per_K": {"300 K": -100}}, "gap_of_these_bands_eV": 3.37}, "structure": {"cell": {"a": 10.123, "b": 5.94, "c": 5.259}, "sites": [["Mg", "8b", 0.1696, 0.1612, 0], ["Ta", "4a", 0, 0.3321, 0.4995], ["N", "4a", 0, 0.3498, 0.876], ["N", "8b", 0.1557, 0.176, 0.3994]], "relaxed_in": "r²SCAN", "starting_structure": "a calculated one from the Materials Project"}, "ground_state": {"method": "r²SCAN", "program": "dft", "energy_above_hull_meV_per_atom": 53, "magnetic_order": "none"}, "notes_on_the_results": {"notes": ["The bands have a gap of 3.37 eV, against a gap of 3.42 eV without spin–orbit coupling.", "Within 0.3 eV of their bottom, the conduction bands have minima at the zone-boundary point k = (1, 0, 0) (one valley). Here k is in the reciprocal axes of the conventional cell. Valleys with a barrier of under 15 meV between them count as one.", "The values without an axis are for grains of all orientations side by side. It can conduct under 5% as well along a as it does at best, so the coefficient there is of little use.", "The highest power factor is sought among the dopings of 10¹⁷ to 10²¹ per cm³ that give the coefficient the carriers' own sign, and leave the Fermi level within 0.5 eV of the gap. At 300 K its coefficient is under 100 μV/K in size, so the carriers' own conduction of heat would leave a poor thermoelectric.", "The remaining notes are on the crystal's structure and ground state.", "The crystal lies 53 meV per atom above another structure of this formula, one built by analogy with a form of Mg₂NbN₃, in space group C2/m."]}, "run_times": {"this_property": ["r²SCAN+SOC single point with band energies, 3 runs (12 atoms, 72 k-points): from 19 s (bands at 52 k-points) to 52 s (bands at 207 k-points) on 16 vCPUs (Intel Xeon), summing to 96 s.", "BoltzTraP2, band interpolation and Boltzmann transport (12 atoms, 22 bands, 294 irreducible k-points): 9 s on 4 vCPUs (Intel Xeon).", "BoltzTraP2, band interpolation and search for valleys (12 atoms, 22 bands, 294 irreducible k-points): 3 s on 4 vCPUs (Intel Xeon).", "Together these used 26 vCPU-minutes."]}}